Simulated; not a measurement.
{"formula": "Y2Cu2O5", "space_group": "Pnma", "property": "effective masses", "method": {"name": "r²SCAN without spin–orbit coupling or phonons, as the bare bands' conductivity masses, averaged over each edge's carriers at 300 K", "program": "The DFT code and BoltzTraP2 26.3.1"}, "notes": ["A carrier's mass is the harmonic mean over directions.", "The distance to the next band is the least at one k-point, among the states within 0.1 eV of the edge.", "The masses are averaged over magnetic domains.", "The moments are held in their order, which a real crystal may have lost at 300 K. Another order, even of nearly the same energy, can halve or double a heavy mass.", "The remaining notes are on the crystal's structure and ground state.", "A real form can lie above another if it is made at high pressure or temperature. DFT can also misrank two forms, as r²SCAN puts rutile above anatase, and hcp Co above bcc.", "r²SCAN can choose the wrong magnetic order, or give one to a crystal that really has none."], "caution": "Some of these results are doubtful; see the notes after them.", "values": {"electron_mass_mₑ": 6.2, "electron_masses_by_direction_mₑ": {"along a": 3.9, "along c": 8.8, "along b": 9.0}, "electron_density_of_states_mass_mₑ": 6.6, "effective_density_of_conduction_states_at_300_K_per_cm3": 4.3e+20, "distance_to_the_next_conduction_band_of_its_spin_eV": 0.0, "hole_mass_mₑ": 6.1, "hole_masses_by_direction_mₑ": {"along a": 2.3, "along b": 22, "along c": 47}, "hole_density_of_states_mass_mₑ": 8.0, "effective_density_of_valence_states_at_300_K_per_cm3": 5.7e+20, "distance_to_the_next_valence_band_of_its_spin_eV": 0.0}, "structure": {"cell": {"a": 6.199, "b": 11.182, "c": 7.133}, "sites": [["Y", "8d", 0.2483, 0.0223, 0.1201], ["Cu", "4c", 0.4095, 0.25, 0.8811], ["Cu", "4c", 0.4301, 0.25, 0.352], ["O", "4c", 0.2509, 0.25, 0.1175], ["O", "8d", 0.0684, 0.5874, 0.3568], ["O", "8d", 0.0982, 0.588, 0.8882]], "relaxed_in": "r²SCAN", "starting_structure": "a measured one from the Crystallography Open Database"}, "ground_state": {"method": "r²SCAN", "program": "dft", "energy_above_hull_meV_per_atom": 47, "magnetic_order": "antiferromagnetic"}, "notes_on_the_results": {"notes": ["Two bands of one spin meet at the valence top.", "The gap of these bands, 0.76 eV, is well under HSE06's, 2.38, but HSE06 can overstate the gaps of such compounds, so either may be the nearer.", "The magnetic cell is twice as large as the crystal's primitive cell. That folds the bands, so the next band can be the same one, brought from another wavevector.", "The remaining notes are on the crystal's structure and ground state.", "Another structure of this formula, a measured one (COD 1539599) in space group Pna2_1, lies 16 meV per atom below the crystal.", "Without a U, the gap in r²SCAN of a compound with moments on an open d shell can be several times too narrow."], "on_the_method": {"known_error": "We have no test on magnets or on bands as narrow as its electrons' and holes', whose masses depend strongly on the functional, and whose real carriers often hop as small polarons."}}, "run_times": {"this_property": ["r²SCAN single point with band energies, 13 runs (72 atoms, 40 k-points, spin-polarised): from 87 s (bands at 2 k-points) to 12 min (bands at 79 k-points) on 16 vCPUs, summing to 79 min.", "BoltzTraP2, band interpolation and Boltzmann transport (72 atoms, 24 bands, 348 irreducible k-points): 10 s on 4 vCPUs (Intel Xeon).", "Together these used 21 vCPU-hours."]}}